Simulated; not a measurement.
{"formula": "PdC6N2H18Cl2", "space_group": "C2/m", "property": "refractive index and optical absorption", "method": {"name": "r²SCAN+rVV10 by independent particles, moved to HSE06's gap, without excitons, local fields, phonons or spin–orbit coupling", "program": "dft", "known_error": "In our tests on three crystals of molecules or rare-gas atoms the refractive index was 6 to 9% too high, partly because their relaxed cells are denser than the measured ones."}, "notes": ["If this gap lies between the filled and the empty d levels of Pd, excitations within that shell can absorb light far below it.", "The onsets rest on HSE06's gap, which is too narrow in such crystals, and leave out excitons, which lower a real edge and so take back much of that error, or reverse it. In our two tests, that gap lay 0.3 and 0.4 eV above the measured edge of absorption.", "Coordinates of k are in the reciprocal axes of the conventional cell.", "The remaining notes are on the crystal's structure and ground state.", "In a crystal of molecules, the gap in r²SCAN+rVV10 was typically 35 to 45% narrower than by G₀W₀ in our tests."], "caution": "Some of these results are doubtful; see the notes after them.", "values": {"refractive_index_at_long_wavelengths": 1.67, "electronic_permittivity": 2.79, "refractive_index_at_589_nm": 1.7, "refractive_index_at_589_nm_by_polarisation": {"at 35° from c": 1.63, "at 32° from a": 1.71, "along b": 1.75}, "birefringence_at_long_wavelengths": 0.109, "birefringence_at_589_nm": 0.125, "abbe_number": 38, "onset_of_direct_absorption_at_1_per_μm_eV": 4.3, "onset_above_band_gap_eV": 0.34, "onset_of_direct_absorption_at_10_per_μm_eV": 5.61, "direct_absorption_at_589_nm_per_μm": 0, "efficiency_of_an_ideal_solar_cell_0.5_μm_thick_by_direct_absorption_percent": 0.0}, "structure": {"cell": {"a": 8.785, "b": 8.177, "c": 7.469, "beta": 92.6}, "sites": [["N", "4i", 0.1951, 0, 0.8613], ["H", "4i", 0.3711, 0, 0.2804], ["H", "8j", 0.0953, 0.1079, 0.6323], ["H", "8j", 0.1225, 0.3928, 0.4022], ["H", "8j", 0.2019, 0.1076, 0.3192], ["H", "8j", 0.2399, 0.4006, 0.1021], ["Pd", "2a", 0, 0, 0], ["C", "4i", 0.1645, 0, 0.6655], ["C", "4i", 0.2695, 0, 0.359], ["C", "4i", 0.3084, 0, 0.5596], ["Cl", "4g", 0, 0.2816, 0]], "relaxed_in": "r²SCAN+rVV10", "starting_structure": "a measured one from the Crystallography Open Database"}, "ground_state": {"method": "r²SCAN+rVV10", "program": "dft", "energy_above_hull_meV_per_atom": 90, "magnetic_order": "none"}, "notes_on_the_results": {"notes": ["Every transition is moved up by 1.44 eV, which makes the least direct gap 3.97 eV, as in HSE06. That is also its band gap, to within 0.02 eV.", "The transition across r²SCAN+rVV10's least direct gap, at the zone-boundary point k = (1, 0, −0.5), is forbidden or nearly so: its Kane energy 2|p|²/m is under 0.01 eV. The first transition at that point whose mean Kane energy is 1 eV or more lies 2.00 eV higher.", "Direct absorption that is under 1 per μm, but can still matter in a thick piece, begins at the least direct gap of 3.97 eV.", "Some polarisation reaches 1 per μm at 4.22 eV, but from 5.16 to 5.34 eV none does, and only at 6.63 eV do they all. The first polarisation lies along b and the last at 42° from c, 90° apart. In between, the strongest absorption falls back to 0.37 per μm, at 5.18 eV.", "Up to 11 eV, the mean ε₂, smoothed by 0.1 eV, has peaks of 0.20 at 4.6 eV, 3.4 at 6.1 eV and 1.8 at 8.3 eV.", "Spin–orbit coupling, which is left out, narrows the band gap by 0.06 eV, and may move the onsets by as much.", "A weaker band lies below the main absorption, and the onset at 1 per μm may be either's.", "The remaining notes are on the crystal's structure and ground state.", "Its volume ends 6% smaller than in the measured structure from which it began. The calculation leaves out thermal and zero-point expansion."]}, "run_times": {"this_property": ["HSE06 single point (29 atoms, 32 k-points): 8 s on 16 vCPUs (AMD EPYC).", "r²SCAN+rVV10 single point with independent-particle optics (29 atoms, 72 k-points, 36-point k-mesh for the optics, 115 bands, k·p interpolation between the k-points): 12 s on 16 vCPUs (AMD EPYC).", "r²SCAN+rVV10 single point with independent-particle optics (29 atoms, 72 k-points, 1 k-point for the optics, 46 empty bands): 16 s on 16 vCPUs (Intel Xeon).", "Together these used 9.6 vCPU-minutes."]}}